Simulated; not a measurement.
{"formula": "LiLa2CrO6", "space_group": "P-1", "property": "magnetic ground state among collinear orders", "method": {"name": "r²SCAN+U (U = 1 eV on Cr)", "program": "dft", "known_error": "On oxides and halides with a U in our tests, it told rightly whether a magnet has a net moment or is an antiferromagnet in 158 of 184, missed measured ordered moments by 0.3 μB on average, and gave an order to 10 of 11 that really have none. Its competing phases and elements may have used any of our builds. Put on one zero, their energies agreed within 0.13 meV per atom in nine of ten, but about one magnetic run in fifty ended in another state."}, "notes": ["The moments are spins alone, and a site's is that within a sphere whose radius is about 0.4 of its atom's shortest bond.", "A label such as O5 counts that element's sites, in the structure's order."], "caution": "Some of these results are doubtful; see the notes after them.", "structure": {"cell": {"a": 5.785, "b": 5.797, "c": 8.545, "alpha": 101.21, "beta": 97.86, "gamma": 92.23}, "sites": [["Li", "2i", 0.167, 0.1644, 0.4992], ["La", "2i", 0.0354, 0.2964, 0.1504], ["La", "2i", 0.4733, 0.2062, 0.8507], ["Cr", "2i", 0.3207, 0.7071, 0.5585], ["O", "2i", 0.142, 0.9257, 0.6329], ["O", "2i", 0.2442, 0.477, 0.6421], ["O", "2i", 0.2481, 0.4944, 0.9959], ["O", "2i", 0.25, 0.9952, 0.0013], ["O", "2i", 0.2668, 0.6669, 0.3585], ["O", "2i", 0.4048, 0.1757, 0.3555]], "relaxed_in": "r²SCAN+U (U = 1 eV on Cr)", "starting_structure": "a guess, made by putting other elements into another crystal's structure, and relaxing or resizing it with learned potentials"}, "values": {"magnetic_order": "ferromagnetic", "kind_of_order_is_decided_in_this_method": false, "net_moment_μB_per_formula_unit": 1.0, "magnetisation_T": 0.084, "site_moments_μB": {"Cr": 0.77, "O5": -0.04}}, "ground_state": {"method": "r²SCAN+U", "program": "dft", "energy_above_hull_meV_per_atom": 0}, "notes_on_the_results": {"notes": ["The lowest orders that were compared lie within 1 meV per magnetic atom of each other, so in this method the crystal would order only below about 10 K, if at all, unless other pairs of spins couple more strongly.", "The magnetic order is undecided, since the lowest states are too close to rank with confidence. One of them has opposed spins and no net moment, and the values are for another.", "This is the lowest state found from 17 collinear starts. With the full k-points, and relaxed only where that promised a gain, the best other state, in which the share of Cr–Cr pairs that are opposed is all at 3.33 Å, none at 4.23 Å and none at 7.61 Å, lies within 0.1 meV per Cr of it. The gap depends on the order: in r²SCAN+U and on the same k-points, another state, with opposed spins and no net moment, has a gap that is 0.11 eV wider.", "The electrons with a U may settle in several states, and this is the lowest that a search found in this cell.", "In our tests on oxides of tetravalent or pentavalent Cr, so narrow a gap in r²SCAN with a U was typically a quarter of HSE06's. So it may be several times too narrow, though the only one that we could set against measurement was too wide."]}}